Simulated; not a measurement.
{"series": "the reactions of one N vacancy (at N104, a vacancy of N) in a stack of Si₃N₄ on the polar faces of Al₀.₂₅Ga₀.₇₅N, by the reagent", "what_changes": "the reagent", "about": "These values are gathered from the members' own records, and the series may have further members that aren't given here. A pair of members is compared in the methods that have both. The methods disagree on it if two put it in opposite orders, each by more than any stated margin, and it's otherwise too close to tell if one is within that margin. Signs are counted likewise. A percentage is null where the mean size is within the margin. Agreement between methods doesn't show that they're right.", "quantities": [{"quantity": "the barrier from the start, in eV", "methods_and_checks": ["Plane-wave PAW DFT, with waves that fade out about a cutoff of 510 eV and end at 561, the one k-point (¼, ¼, ¼) and 0.01 eV of Gaussian smearing. A learned potential proposed each route, and r²SCAN and HSE06 each relaxed its ends and its elastic band, unless a member's note says otherwise. The other hybrids are single points on HSE06's path, and the other functionals on r²SCAN's. Each member has its own lowest route, so the partner atoms can differ, as well as what the series changes. A route has a start and an end. Each is this route's own local minimum, with the reactants or the products side by side, and their lowest form can lie well under it. Against 10 measured activation energies of H₂'s reaction with dangling bonds and of the H's loss, with zero-point terms, HSE06 was 0.35 eV off on average (16% of their size). That missed our marks, but beat predicting no change between like cases. The others' mean misses were: HISS 0.36 eV (17%), r²SCAN 0.39 eV (18%). At the Si and Ge of a channel, its barriers counted from H₂ in the gas were on average 0.33 eV too low (21%), and its energies to free an H atom 0.48 eV too high (18%). Some of the measured barriers count from H₂ dissolved in the oxide, which could move that first error by 0.1 eV (6%) either way. Those are all in Si, SiGe, SiC or SiO₂, and no other material's, passivant's or step's energy was checked."], "members": [{"member": "H that leaves", "note": "The step is H in the N vacancy → the vacancy + H on a nearby anion, in a cell of charge +2. In r²SCAN another route's end, with the products placed otherwise, lies 0.38 eV under this one's, so the barrier from there is that much higher.", "HSE06": 2.26, "HISS": 2.55, "r²SCAN": 2.2}, {"member": "H₂", "note": "The step is the N vacancy + H₂ → 2 H on its cations, in a cell of charge +1.", "HSE06": 0.18, "HISS": 0.17, "r²SCAN": 0.15}], "agreement": {"margin": 0.05, "all methods": {"on_each_member's_sign": {"agree": 2, "disagree": 0}, "on_each_pair's_order": {"agree": 1, "disagree": 0}}, "HISS against HSE06": {"on_each_member's_sign": {"agree": 2, "disagree": 0}, "on_each_pair's_order": {"agree": 1, "disagree": 0}, "mean_difference": 0.14, "mean_absolute_difference_as_percent_of_the_mean_size": 12.3, "mean_absolute_difference_in_changes_between_members_as_percent_of_their_mean_size": 14.4}, "r²SCAN against HSE06": {"on_each_member's_sign": {"agree": 2, "disagree": 0}, "on_each_pair's_order": {"agree": 1, "disagree": 0}, "mean_difference": -0.045, "mean_absolute_difference_as_percent_of_the_mean_size": 3.7, "mean_absolute_difference_in_changes_between_members_as_percent_of_their_mean_size": 1.4}}}, {"quantity": "the reverse barrier, in eV", "methods_and_checks": ["Plane-wave PAW DFT, with waves that fade out about a cutoff of 510 eV and end at 561, the one k-point (¼, ¼, ¼) and 0.01 eV of Gaussian smearing. A learned potential proposed each route, and r²SCAN and HSE06 each relaxed its ends and its elastic band, unless a member's note says otherwise. The other hybrids are single points on HSE06's path, and the other functionals on r²SCAN's. Each member has its own lowest route, so the partner atoms can differ, as well as what the series changes. A route has a start and an end. Each is this route's own local minimum, with the reactants or the products side by side, and their lowest form can lie well under it. Against 10 measured activation energies of H₂'s reaction with dangling bonds and of the H's loss, with zero-point terms, HSE06 was 0.35 eV off on average (16% of their size). That missed our marks, but beat predicting no change between like cases. The others' mean misses were: HISS 0.36 eV (17%), r²SCAN 0.39 eV (18%). At the Si and Ge of a channel, its barriers counted from H₂ in the gas were on average 0.33 eV too low (21%), and its energies to free an H atom 0.48 eV too high (18%). Some of the measured barriers count from H₂ dissolved in the oxide, which could move that first error by 0.1 eV (6%) either way. Those are all in Si, SiGe, SiC or SiO₂, and no other material's, passivant's or step's energy was checked."], "members": [{"member": "H that leaves", "note": "The step is H in the N vacancy → the vacancy + H on a nearby anion, in a cell of charge +2. In r²SCAN another route's end, with the products placed otherwise, lies 0.38 eV under this one's, so the barrier from there is that much higher.", "HSE06": 0.87, "HISS": 0.98, "r²SCAN": 0.76}, {"member": "H₂", "note": "The step is the N vacancy + H₂ → 2 H on its cations, in a cell of charge +1.", "HSE06": 2.32, "HISS": 2.55, "r²SCAN": 2.34}], "agreement": {"margin": 0.05, "all methods": {"on_each_member's_sign": {"agree": 2, "disagree": 0}, "on_each_pair's_order": {"agree": 1, "disagree": 0}}, "HISS against HSE06": {"on_each_member's_sign": {"agree": 2, "disagree": 0}, "on_each_pair's_order": {"agree": 1, "disagree": 0}, "mean_difference": 0.17, "mean_absolute_difference_as_percent_of_the_mean_size": 10.7, "mean_absolute_difference_in_changes_between_members_as_percent_of_their_mean_size": 8.3}, "r²SCAN against HSE06": {"on_each_member's_sign": {"agree": 2, "disagree": 0}, "on_each_pair's_order": {"agree": 1, "disagree": 0}, "mean_difference": -0.045, "mean_absolute_difference_as_percent_of_the_mean_size": 4.1, "mean_absolute_difference_in_changes_between_members_as_percent_of_their_mean_size": 9.0}}}, {"quantity": "the reaction energy, in eV", "methods_and_checks": ["Plane-wave PAW DFT, with waves that fade out about a cutoff of 510 eV and end at 561, the one k-point (¼, ¼, ¼) and 0.01 eV of Gaussian smearing. A learned potential proposed each route, and r²SCAN and HSE06 each relaxed its ends and its elastic band, unless a member's note says otherwise. The other hybrids are single points on HSE06's path, and the other functionals on r²SCAN's. Each member has its own lowest route, so the partner atoms can differ, as well as what the series changes. A route has a start and an end. Each is this route's own local minimum, with the reactants or the products side by side, and their lowest form can lie well under it. Against 10 measured activation energies of H₂'s reaction with dangling bonds and of the H's loss, with zero-point terms, HSE06 was 0.35 eV off on average (16% of their size). That missed our marks, but beat predicting no change between like cases. The others' mean misses were: HISS 0.36 eV (17%), r²SCAN 0.39 eV (18%). At the Si and Ge of a channel, its barriers counted from H₂ in the gas were on average 0.33 eV too low (21%), and its energies to free an H atom 0.48 eV too high (18%). Some of the measured barriers count from H₂ dissolved in the oxide, which could move that first error by 0.1 eV (6%) either way. Those are all in Si, SiGe, SiC or SiO₂, and no other material's, passivant's or step's energy was checked."], "members": [{"member": "H that leaves", "note": "The step is H in the N vacancy → the vacancy + H on a nearby anion, in a cell of charge +2. In r²SCAN another route's end, with the products placed otherwise, lies 0.38 eV under this one's, so the barrier from there is that much higher.", "HSE06": 1.39, "HISS": 1.57, "r²SCAN": 1.44}, {"member": "H₂", "note": "The step is the N vacancy + H₂ → 2 H on its cations, in a cell of charge +1.", "HSE06": -2.14, "HISS": -2.38, "r²SCAN": -2.19}], "agreement": {"margin": 0.05, "all methods": {"on_each_member's_sign": {"agree": 2, "disagree": 0}, "on_each_pair's_order": {"agree": 1, "disagree": 0}}, "HISS against HSE06": {"on_each_member's_sign": {"agree": 2, "disagree": 0}, "on_each_pair's_order": {"agree": 1, "disagree": 0}, "mean_difference": -0.03, "mean_absolute_difference_as_percent_of_the_mean_size": 11.9, "mean_absolute_difference_in_changes_between_members_as_percent_of_their_mean_size": 11.9}, "r²SCAN against HSE06": {"on_each_member's_sign": {"agree": 2, "disagree": 0}, "on_each_pair's_order": {"agree": 1, "disagree": 0}, "mean_difference": 0.0, "mean_absolute_difference_as_percent_of_the_mean_size": 2.8, "mean_absolute_difference_in_changes_between_members_as_percent_of_their_mean_size": 2.8}}}]}